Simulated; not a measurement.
{"reaction": "[Ru(H₂O)₆]³⁺ + NO₂⁻ ⇌ [Ru(NO₂)(H₂O)₅]²⁺ + H₂O", "what": "Binding of NO₂⁻, to give Ru(III) with 1 × nitrite, at a net charge of +2", "ligand": {"name": "nitrite", "as_a_neutral_molecule": "HNO₂", "SMILES_without_its_movable_protons,_and_with_its_donors_numbered": "[O-:1][N:3]=[O:2]"}, "about": "An equilibrium in water at 25 °C and infinite dilution, of the sort that decides what wet etches, cleans and polishes dissolve and keep in solution. A complex here has one central atom, and is given in its lowest form found, with whatever number of bound waters that has. Ions and ligands are crossed to fill series, so many of these species would really precipitate, polymerise or react further, or form too slowly to be seen, and none of that is considered.", "series": ["Binding of NO₂⁻, to give M(III) with 1 × nitrite, at a net charge of +2", "Binding of L, with a charge of −1, to give Ru(III) with 1 × L, at a net charge of +2", "Binding of NO₂⁻, to give Ru(III) with n × nitrite, at a net charge of +3 − n"], "method": {"solvent": "There are two models of the water, both inside a continuum. The fuller one gives each solute 12 explicit outer waters, beyond any that are bound to its centre. The other has no outer waters. The continuum has no hydrogen bonds, and hydrates small or highly charged ions too weakly, so without outer waters a reaction that neutralises charge is often too favourable by many powers of ten.", "structures": "The learned potential OrbMol-v2, with a cheap continuum and corrections from DFT, searched the number of bound waters, the donors, the protons' places, the shape and the conformation. The lowest forms were then relaxed in B3LYP-D4 by PySCF, in C-PCM water with SMD's radii, with def2-SVP on H to F, def2-TZVP on heavier atoms (less the main groups' f functions), and diffuse functions on N, chalcogens and halogens. They were ranked by their free energy in ωB97M-V, the main method, less 8 kJ/mol for each bound water, which is our estimate of its gain from outer waters. The lowest was given outer waters, as were any close second and any likely form with one or two more bound waters, which may last only among outer ones. The lowest of those was then taken, by that method and the potential's vibrations, or by DFT's own where those were in doubt. It's used in every method. The model with no outer waters uses the form from which that cluster was begun, which needn't be its own lowest. Except under its clusters, a species is described below as it is with no outer waters.", "outer_waters": "The learned potential searched about 250 arrangements of the outer waters on that form, and B3LYP-D4 relaxed the whole of the likeliest cluster in which the solute keeps its protons and ligands. Its vibrations are from one-sided differences of DFT's forces, less the potential's estimate of their anharmonic error. A solute X has the chemical potential of X(H₂O)₁₂, less that of (H₂O)₁₂ at a twelfth of the liquid's concentration. One minimum so stands for the liquid's many arrangements. Bound waters may come off as it relaxes, which leaves more than 12 outer ones, and those further ones are subtracted at water's own chemical potential. The solute's conformation isn't searched again among the waters, so it may keep an inner hydrogen bond that they would really open. A free ligand, or an ion with only water's ligands, usually has the mean of two or three independent searches. Any CCSD(T) value with outer waters is ωB97M-V's, plus what CCSD(T) changes in the reaction without them, in which each proton is for this counted as H₃O⁺ less H₂O. There is none if a species has another form among the waters.", "free_energies": "All methods share the terms for nuclear motion: a rigid rotor with B3LYP-D4's unscaled harmonic vibrations, from differences of its forces, with Grimme's free-rotor entropy for modes under about 100 cm⁻¹. Small imaginary wavenumbers, which waters' nearly free turns often give, count as real. The terms include the spin's multiplicity and the symmetry number, which for a complex and its clusters is that of its donors on the nearest ideal polyhedron, halved if it's chiral and its ligand isn't. A linear complex has the whole molecule's, if that is larger. Other forms, conformers and orbital degeneracy aren't counted. Solutes are at 1 mol/L, and water is the pure liquid.", "energies": "Final energies are single points by PySCF, in the def2-TZVPD basis with density fitting, in SMD's continuum of water at 25 °C, with SMD18's radii for Br and I and at least 2 Å for each metal. Elements past Kr have def2's scalar-relativistic core potentials, and there is no other relativity, no spin–orbit coupling and no counterpoise correction. The second continuum is C-PCM, with 1.2 times the van der Waals radii (1.32 Å for H, and at least 2.4 Å for metals) and no surface tensions. The values in a vacuum are on the same structures. There most ions with two or more negative charges don't bind their last electrons, which only the basis holds in. Open shells are unrestricted. Several fillings of the centre's open shell were tried where its levels lie close.", "water": "With outer waters, a water molecule's chemical potential is the step from (H₂O)₁₂ to (H₂O)₁₃, by the means of about 16 searches of each. Without them, it's that of one molecule in the continuum, at 55.34 mol/L.", "properties": "Charges, spins and Wiberg's bond orders are of ωB97M-V's orbitals in SMD, in intrinsic atomic orbitals that are built on the free atoms' Hartree–Fock orbitals. The frontier levels are that calculation's too, where the lowest empty one is often a diffuse state, and the dipole is about the centre of mass.", "tests": "Of 464 species that were searched again with twice the starts, 13 came out over 14 kJ/mol lower with outer waters, which is 2.5 powers of ten in a constant, and 13 as much higher. The largest fall was 25 kJ/mol. Of 925 searches of outer waters on ions that had several, 1 ended over 25 kJ/mol above their middle one, or the lower of two. Such a stray is left out, but wouldn't be noticed in a complex with a ligand, which nearly always has only one. In 189 reactions with no outer waters, ωB97M-V/def2-QZVPPD was 2.9 kJ/mol from the main method on average (4.2% of their free energies' mean size). In 189 reactions with no outer waters, ωB97M-V by Psi4 was 0.9 kJ/mol from the main method on average (1.3% of their free energies' mean size).", "runs": "The runs below include those on rival forms, whose warnings needn't apply to the forms that are used."}, "results": [{"model": "with 12 outer waters", "equation": "[Ru(H₂O)₆]³⁺ + NO₂⁻ ⇌ [Ru(NO₂)(H₂O)₅]²⁺ + H₂O", "known_error": "Against 553 binding constants that were measured, or follow from measured constants, ωB97M-V's values with 12 outer waters were 2.5 powers of ten off on average (50% of their mean size), with a mean error of +1.8. The other methods' average misses were: PBE0-D3(BJ) 3.3, r²SCAN-D4 2.9, CCSD(T) 2.5 (on 131). Between like-charged cases that differ only in the ion or the ligand, the 2741 changes were off by 67% of their measured mean size, and 92% of the 1754 of a power of ten or more had the right sign. Within one oxidation state, the 2708 changes were off by 67% of their measured mean size, and 92% of the 1736 of a power of ten or more had the right sign. The check of ωB97M-V, whose marks were 2 powers of ten, 50% and 85%, was missed. For the 172 with a ligand that we class, like this one, as binding by two donors, the mean error was +2.3, with a standard deviation of 1.8. For the 51 with this case's charges, the mean error was +0.3, with a standard deviation of 2.1. For the 2 with this ligand, the mean error was +1.4. Too few have this ion to give an error for those.", "scatter": "Independent searches of one solute's outer waters scatter by about 6 kJ/mol, which here is a standard deviation of about 1.3 in the value.", "log₁₀ K of binding": {"ωB97M-V": 8.2, "PBE0-D3(BJ)": 11.6, "r²SCAN-D4": 14.7}, "agreement": "The 3 methods agree in sign, and span 6.5, or 79% of ωB97M-V's value. They share the structures and the model of the water, whose errors aren't in that spread."}, {"model": "with no outer waters", "equation": "[Ru(H₂O)₆]³⁺ + NO₂⁻ ⇌ [Ru(NO₂)(H₂O)₅]²⁺ + H₂O", "known_error": "Against 553 binding constants that were measured, or follow from measured constants, ωB97M-V's values with no outer waters were 9.3 powers of ten off on average (185% of their mean size), with a mean error of +9.3. The other methods' average misses were: PBE0-D3(BJ) 10.0, r²SCAN-D4 10.1, LC-ωPBE-D3(BJ) 10.4, CCSD(T) 9.1 (on 188). Between like-charged cases that differ only in the ion or the ligand, the 2741 changes were off by 121% of their measured mean size, and 93% of the 1754 of a power of ten or more had the right sign. Within one oxidation state, the 2708 changes were off by 120% of their measured mean size, and 93% of the 1736 of a power of ten or more had the right sign. The check of ωB97M-V, whose marks were 2 powers of ten, 50% and 85%, was missed. For the 172 with a ligand that we class, like this one, as binding by two donors, the mean error was +9.8, with a standard deviation of 4.6. For the 51 with this case's charges, the mean error was +10.5, with a standard deviation of 5.4. For the 2 with this ligand, the mean error was +3.7. Too few have this ion to give an error for those.", "log₁₀ K of binding": {"ωB97M-V": 14.3, "PBE0-D3(BJ)": 18.1, "r²SCAN-D4": 21.7, "LC-ωPBE-D3(BJ)": 15.4}, "agreement": "The 4 methods agree in sign, and span 7.4, or 52% of ωB97M-V's value. They share the structures and the model of the water, whose errors aren't in that spread.", "in_another_continuum": {"ωB97M-V in C-PCM": 21.5}}], "free_energy's_parts_kJ_per_mol": {"ωB97M-V energy in a vacuum": -1300.6, "ωB97M-V SMD solvation": 1209.1, "B3LYP-D4 nuclear motion, with spin and symmetry": 9.8, "total with no outer waters": -81.7, "ωB97M-V change to the model with outer waters": 34.9, "total with 12 outer waters": -46.9}, "species": [{"species": "[Ru(H₂O)₆]³⁺", "spin": "doublet", "spins_tried": ["doublet"], "ωB97M-V_⟨S²⟩": 0.752, "coordination_number": 6, "shape": "octahedral", "bonds_to_the_centre": [{"donor": "H₂O", "B3LYP-D4_lengths_Å": [2.025, 2.026, 2.033, 2.034, 2.084, 2.084], "ωB97M-V_bond_orders": [0.41, 0.41, 0.41, 0.41, 0.35, 0.35]}], "ωB97M-V_charges_e": {"Ru": 1.47, "H₂O, on average": 0.26}, "ωB97M-V_spin_on_the_centre": 0.92, "most_positive_proton": {"on": "O", "ωB97M-V_charge_e": 0.459, "B3LYP-D4_bond_length_Å": 0.975}, "ωB97M-V_levels_eV": {"highest filled": -10.667, "lowest empty": -1.834}, "ωB97M-V_dipole_D": 0.03, "ωB97M-V_SMD_solvation_energy_kJ_per_mol": -1990.6, "B3LYP-D4_zero_point_energy_kJ_per_mol": 409.2, "symmetry_number": 24, "searched": {"relaxations by the learned potential": 396, "constitutions ranked by DFT": 6, "forms that DFT began to relax": 10}, "its_clusters_with_outer_waters": [{"hydrogen_bonds_given_to_the_outer_waters": 12, "hydrogen_bonds_taken_from_them": 2, "ωB97M-V_charge_on_them_e": 0.99, "B3LYP-D4_bonds_to_the_centre_Å": {"H₂O": [2.018, 2.02, 2.039, 2.05, 2.105, 2.11]}, "ωB97M-V_chemical_potential_less_that_with_no_outer_waters_kJ_per_mol": -108.7}, {"hydrogen_bonds_given_to_the_outer_waters": 12, "hydrogen_bonds_taken_from_them": 2, "ωB97M-V_charge_on_them_e": 0.98, "B3LYP-D4_bonds_to_the_centre_Å": {"H₂O": [2.026, 2.027, 2.041, 2.057, 2.096, 2.103]}, "ωB97M-V_chemical_potential_less_that_with_no_outer_waters_kJ_per_mol": -104.3}, {"hydrogen_bonds_given_to_the_outer_waters": 12, "hydrogen_bonds_taken_from_them": 2, "ωB97M-V_charge_on_them_e": 1.02, "B3LYP-D4_bonds_to_the_centre_Å": {"H₂O": [2.021, 2.027, 2.031, 2.058, 2.094, 2.121]}, "ωB97M-V_chemical_potential_less_that_with_no_outer_waters_kJ_per_mol": -104.6}]}, {"species": "NO₂⁻", "spin": "singlet", "ωB97M-V_most_negative_donor's_charge_e": -0.6, "ωB97M-V_levels_eV": {"highest filled": -8.761, "lowest empty": 1.874}, "ωB97M-V_dipole_D": 0.68, "ωB97M-V_SMD_solvation_energy_kJ_per_mol": -277.5, "B3LYP-D4_zero_point_energy_kJ_per_mol": 20.8, "symmetry_number": 2, "searched": {"relaxations by the learned potential": 132, "constitutions ranked by DFT": 1, "forms that DFT began to relax": 2}, "its_clusters_with_outer_waters": [{"hydrogen_bonds_given_to_the_outer_waters": 0, "hydrogen_bonds_taken_from_them": 5, "ωB97M-V_charge_on_them_e": -0.32, "ωB97M-V_chemical_potential_less_that_with_no_outer_waters_kJ_per_mol": 7.4}, {"hydrogen_bonds_given_to_the_outer_waters": 0, "hydrogen_bonds_taken_from_them": 5, "ωB97M-V_charge_on_them_e": -0.29, "ωB97M-V_chemical_potential_less_that_with_no_outer_waters_kJ_per_mol": 0.9}, {"hydrogen_bonds_given_to_the_outer_waters": 0, "hydrogen_bonds_taken_from_them": 5, "ωB97M-V_charge_on_them_e": -0.32, "ωB97M-V_chemical_potential_less_that_with_no_outer_waters_kJ_per_mol": 3.1}]}, {"species": "[Ru(NO₂)(H₂O)₅]²⁺", "spin": "doublet", "spins_tried": ["doublet"], "ωB97M-V_⟨S²⟩": 0.753, "coordination_number": 6, "shape": "octahedral", "opposite_each_other": ["H₂O and H₂O", "H₂O and H₂O", "H₂O and N of NO₂"], "bonds_to_the_centre": [{"donor": "N of NO₂", "B3LYP-D4_lengths_Å": [2.0], "ωB97M-V_bond_orders": [0.56]}, {"donor": "H₂O", "B3LYP-D4_lengths_Å": [2.029, 2.032, 2.033, 2.034, 2.155], "ωB97M-V_bond_orders": [0.41, 0.41, 0.41, 0.4, 0.23]}], "ωB97M-V_charges_e": {"Ru": 1.34, "NO₂": -0.56, "H₂O, on average": 0.24}, "ωB97M-V_spin_on_the_centre": 0.94, "most_positive_proton": {"on": "O", "ωB97M-V_charge_e": 0.46, "B3LYP-D4_bond_length_Å": 0.975}, "ωB97M-V_levels_eV": {"highest filled": -10.7, "lowest empty": -1.78}, "ωB97M-V_dipole_D": 15.87, "ωB97M-V_SMD_solvation_energy_kJ_per_mol": -1028.2, "B3LYP-D4_zero_point_energy_kJ_per_mol": 369.4, "symmetry_number": 4, "searched": {"relaxations by the learned potential": 704, "constitutions ranked by DFT": 50, "forms that DFT began to relax": 16}, "B3LYP-D4_harmonic_wavenumbers_cm⁻¹": "52 122 127 130 142 159 180 189 192 194 199 231 261 267 312 332 360 384 404 428 452 464 504 521 546 551 558 650 739 781 790 833 838 866 1396 1458 1563 1569 1596 1601 1608 3645 3652 3684 3690 3722 3749 3753 3761 3766 3794", "B3LYP-D4_atoms_Å": "Ru 0.000 0.000 0.000; O -0.773 -0.327 2.689; N -1.178 0.118 1.613; O -2.296 0.626 1.507; O 0.247 2.017 -0.042; O -1.632 0.183 -1.200; O -0.229 -2.019 -0.050; O 1.281 -0.085 -1.731; O 1.618 -0.177 1.212; H 0.992 2.346 -0.579; H 0.835 -0.352 -2.554; H -0.342 -2.513 0.783; H 1.417 -0.499 2.113; H -1.528 0.619 -2.065; H 0.404 -2.511 -0.604; H 0.236 2.524 0.791; H -2.411 0.567 -0.750; H 2.404 -0.647 0.878; H 2.042 -0.684 -1.639", "its_clusters_with_outer_waters": [{"hydrogen_bonds_given_to_the_outer_waters": 10, "hydrogen_bonds_taken_from_them": 4, "ωB97M-V_charge_on_them_e": 0.76, "B3LYP-D4_bonds_to_the_centre_Å": {"N of NO₂": [2.013], "H₂O": [2.004, 2.038, 2.05, 2.054, 2.161]}, "ωB97M-V_chemical_potential_less_that_with_no_outer_waters_kJ_per_mol": -76.3}], "the_first_cluster's_B3LYP-D4_atoms_Å": "Ru 0.000 0.000 0.000; O -1.384 -0.327 2.477; N -0.964 0.525 1.687; O -1.192 1.723 1.928; O 1.274 1.579 0.183; O -1.323 1.157 -1.057; O -1.205 -1.578 -0.268; O 0.988 -0.507 -1.853; O 1.403 -1.157 0.955; H 1.989 1.614 -0.520; H 0.351 -0.476 -2.606; H -2.146 -1.605 0.092; H 1.061 -1.701 1.736; H -1.365 0.875 -2.007; H -0.857 -2.507 -0.468; H 0.851 2.486 0.253; H -2.268 1.204 -0.715; H 1.827 -1.801 0.329; H 1.396 -1.411 -1.810; O -1.631 -5.512 -2.524; H -1.177 -5.546 -3.381; H -2.517 -5.177 -2.733; O -0.303 -3.977 -0.686; H -0.357 -4.438 0.192; H -0.788 -4.531 -1.345; O -0.317 -4.975 1.827; H -1.185 -5.259 2.150; H -0.137 -4.118 2.285; O -3.677 -1.482 0.557; H -4.272 -2.029 0.021; H -3.863 -0.550 0.287; O 2.055 -2.805 -1.070; H 1.279 -3.421 -0.999; H 2.827 -3.326 -1.336; O -3.920 2.352 2.269; H -2.963 2.218 2.419; H -4.044 3.314 2.288; O -1.069 0.087 -3.523; H -0.931 0.631 -4.315; H -1.725 -0.582 -3.777; O -3.800 1.163 -0.156; H -3.930 1.677 0.686; H -4.473 1.481 -0.777; O -0.056 3.839 0.495; H -0.497 4.105 -0.326; H -0.705 3.274 0.962; O 3.043 1.357 -1.766; H 2.444 0.659 -2.110; H 3.027 2.062 -2.433; O 0.300 -2.521 2.876; H -0.451 -1.895 2.893; H 0.723 -2.480 3.771; O 1.477 -2.426 5.331; H 1.482 -3.292 5.771; H 2.413 -2.172 5.285"}], "run_times": ["a search by a learned potential (OrbMol-v2, with a cheap continuum), with single points by B3LYP-D4 in C-PCM water in PySCF, 6 runs (3 to 22 atoms): 18 to 464 s each on 8 vCPUs (AMD EPYC).", "relaxation of the likeliest forms by B3LYP-D4 in C-PCM water, in PySCF, 4 runs (19 atoms): 747 to 1,609 s each on 8 vCPUs (AMD EPYC).", "a search by a learned potential (OrbMol-v2, with a cheap continuum), with single points and forces by B3LYP-D4 in C-PCM water in PySCF, 3 runs (19 to 22 atoms): 160 to 1,708 s each on 8 vCPUs (AMD EPYC, Intel Xeon).", "relaxation of the likeliest forms by B3LYP-D4 in C-PCM water, in PySCF, 2 runs (3 atoms): 17 to 52 s each on 4 vCPUs (AMD EPYC, Intel Xeon).", "vibrations by B3LYP-D4 in C-PCM water, in PySCF, 2 runs (3 atoms): 5 to 14 s each on 4 vCPUs (AMD EPYC, Intel Xeon).", "def2-TZVPD single points in PySCF, in four functionals in SMD water, and in ωB97M-V also in C-PCM and a vacuum, 9 runs (3 to 19 atoms): 11 to 879 s each on 4 vCPUs (AMD EPYC, Intel Xeon).", "vibrations by B3LYP-D4 in C-PCM water, in PySCF, 2 runs (19 atoms): 388 to 462 s each on 16 vCPUs (AMD EPYC).", "a search of outer waters by a learned potential (OrbMol-v2, with a cheap continuum), 7 runs (39 to 55 atoms): 355 to 1,204 s each on 32 vCPUs (AMD EPYC, Intel Xeon).", "relaxation with outer waters by B3LYP-D4 in C-PCM water, in PySCF, 7 runs (39 to 55 atoms): 247 to 1,447 s each on 16 vCPUs (AMD EPYC, Intel Xeon).", "vibrations with outer waters by B3LYP-D4 in C-PCM water, in PySCF, 15 runs (39 to 55 atoms): 815 to 2,554 s each on 32 vCPUs (AMD EPYC).", "def2-TZVPD single points in PySCF, in three functionals in SMD water, 3 runs (55 atoms): 1,145 to 2,246 s each on 16 vCPUs (AMD EPYC).", "def2-TZVPD single points in PySCF, in three functionals in SMD water, 3 runs (39 atoms): 822 to 1,044 s each on 8 vCPUs (AMD EPYC, Intel Xeon).", "def2-TZVPD single points in PySCF, in three functionals in SMD water (55 atoms): 1,132 s on 32 vCPUs (AMD EPYC)."]}